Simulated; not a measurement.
{"formula": "NiPt3", "space_group": "Cmmm", "property": "Bader charges", "method": {"name": "r²SCAN, with Bader's analysis of the density", "program": "our DFT code", "known_error": "In our tests on over 100 crystals, our DFT code's and VASP's mean charges of an element differed by 0.01 e in the median, and by about 0.3 e at most, in perchlorates, where our DFT code's match a calculation with all the electrons."}, "notes": ["Sites are numbered by element in the order of the structure's list, and are given only where an element's atoms differ by 0.05 e or more.", "A Bader charge is not an oxidation state: in a salt it's usually smaller, and in an alloy it also counts how the atoms share the space.", "Our own script averages the atoms' charges, and gives any maximum of the density on a bond between two like atoms of a non-metal or metalloid to those atoms.", "Electrons between the atoms, as in an electride, count as an atom's unless the density has a maximum there.", "The values leave out spin–orbit coupling.", "The remaining notes are on the crystal's structure and ground state.", "r²SCAN can give a metal moments that are too large, or that the real one lacks, and can choose the wrong order."], "structure": {"cell": {"a": 5.435, "b": 7.715, "c": 2.751}, "sites": [["Ni", "2a", 0, 0, 0], ["Pt", "2b", 0.5, 0, 0], ["Pt", "4f", 0.25, 0.25, 0.5]], "relaxed_in": "r²SCAN", "starting_structure": "a calculated one from the Alexandria database"}, "values": {"mean_charges_e": {"Ni": 0.54, "Pt": -0.18}, "charges_of_unlike_sites_e": {"Pt1": -0.1, "Pt2": -0.22}, "mean_basin_volumes_Å3": {"Ni": 10.3, "Pt": 15.8}}, "ground_state": {"method": "r²SCAN", "program": "our DFT code", "energy_above_hull_meV_per_atom": 10, "magnetic_order": "ferromagnetic"}, "notes_on_the_results": {"notes": ["The remaining notes are on the crystal's structure and ground state.", "Another structure of this formula, one built by analogy with a form of CoPt₃, in space group R-3m, lies 7 meV per atom below the crystal."]}, "run_times": {"this_property": ["Our DFT code, r²SCAN single point with Bader charges (4 atoms, 3,456 k-points, spin-polarised): 37 s on 16 vCPUs (AMD EPYC)."]}}